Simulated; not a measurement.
{"formula": "Fr2K4Fe2O5", "space_group": "C2/m", "property": "band gap", "method": {"name": "HSE06, without phonons or spin–orbit coupling, but for the values that name the coupling", "program": "dft", "known_error": "In our tests on 44 magnetic insulators of 3d metals, HSE06 missed the measured gap, mostly an edge of absorption, by 0.7 eV on average, and was usually too wide."}, "notes": ["Excitations within a partly filled d shell can absorb light far below this gap.", "That is with the moments along c, and is only an estimate, since a magnet's band edges may be other states in the two methods.", "Coordinates of k are in the reciprocal axes of the conventional cell.", "The remaining notes are on the crystal's structure and ground state.", "Nearly all the compounds of Fr from which the hull is built are copies of like elements' compounds, so a missing competing phase is likelier than usual.", "r²SCAN+U can choose the wrong magnetic order, or give one to a crystal that really has none."], "caution": "The crystal's structure or ground state is in some doubt; see the notes after the results.", "structure": {"cell": {"a": 7.106, "b": 11.266, "c": 7.027, "beta": 91.36}, "sites": [["Fr", "4i", 0.3251, 0, 0.7017], ["K", "4g", 0, 0.2391, 0], ["K", "4h", 0, 0.2222, 0.5], ["Fe", "4i", 0.195, 0, 0.1922], ["O", "2a", 0, 0, 0], ["O", "8j", 0.2161, 0.3514, 0.7315]], "relaxed_in": "r²SCAN+U (U = 2.5 eV on Fe)", "starting_structure": "a guess, made by putting other elements into another crystal's structure, with its cell estimated from like compounds, by learned potentials and a fit to DFT's volumes"}, "values": {"band_gap_eV": 2.62, "gap_type": "indirect", "valence_top_at": "zone-boundary point k = (0.5, 0.5, −0.5)", "conduction_bottom_at": "Γ", "least_direct_gap_eV": 3.03, "least_direct_gap_at": "Γ", "band_gap_with_spin_orbit_eV": 2.62, "sizes_of_the_largest_moments_within_atomic_spheres_μB": {"Fe": 3.24, "O": 0.14}}, "ground_state": {"method": "r²SCAN+U", "program": "dft", "energy_above_hull_meV_per_atom": 0, "band_gap_eV": 2.31, "band_gap_with_spin_orbit_eV": 2.31, "magnetic_order": "antiferromagnetic"}, "notes_on_the_results": {"notes": ["Spin–orbit coupling doesn't change the gap in r²SCAN+U on this structure, and so is taken not to change HSE06's.", "The remaining notes are on the crystal's structure and ground state.", "The lowest calculated mixture of competing phases rests on the fitted energy of Fe, with which that metal's compounds are usually off by 0.1 eV for each of its atoms, and seldom by over 0.3. Alloys and other metal-rich compounds of Fe are left out in r²SCAN+U, and one of them might lower the mixture."]}, "run_times": {"this_property": ["HSE06 single point with band energies, 2 runs (13 atoms, 30 k-points, bands at 5 k-points, spin-polarised): 50 to 55 s each on 32 vCPUs (Intel Xeon).", "PBEsol+U single point, 2 runs (13 atoms, 8 k-points, spin-polarised): 11 to 13 s each on 4 vCPUs (Intel Xeon).", "PBEsol+U search for the lowest filling of the orbitals (13 atoms, 8 k-points, spin-polarised, light settings): 8 s on 4 vCPUs (Intel Xeon).", "Together these used 58 vCPU-minutes."]}}